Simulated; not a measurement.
{"formula": "PrPdP", "space_group": "P6_3/mmc", "property": "plasma frequency and Fermi velocity", "method": {"name": "r²SCAN", "program": "Our DFT code and BoltzTraP2 26.3.1", "known_error": "In our tests on 28 metals, its plasma frequencies missed the measured ones by 13% in the median and were mostly too high, most of all in the magnets Fe and FeSn, at 1.7 and 2.6 times the measured."}, "notes": ["BoltzTraP2 interpolated the bands from 2112 irreducible k-points. The sums over the Fermi surface are at 300 K, without spin–orbit coupling. The plasma frequency is Drude's, unscreened. All electrons are taken to have one mean free path λ, which isn't calculated. Correlations that make electrons heavier are left out.", "The remaining notes are on the crystal's structure and ground state.", "Pr is calculated as trivalent, with its 4f electrons held in the core, so their moment and levels are left out. Its PAW file is pslibrary's, regenerated with an added f projector that was set by agreement with VASP."], "structure": {"cell": {"a": 4.229, "c": 7.975}, "sites": [["Pr", "2a", 0, 0, 0], ["Pd", "2c", "1/3", "2/3", 0.25], ["P", "2d", "1/3", "2/3", 0.75]], "relaxed_in": "r²SCAN", "starting_structure": "a calculated one from the Materials Project"}, "values": {"plasma_frequency_eV": 2.73, "rms_fermi_velocity_1e5_m_per_s": 4.58, "resistivity_times_mean_free_path_1e-16_ohm_m2": 34.8, "lowest_plasma_frequency_eV": 1.47, "highest_plasma_frequency_eV": 3.17, "resistivity_times_mean_free_path_along_best_axis_1e-16_ohm_m2": 27.2, "resistivity_times_mean_free_path_along_worst_axis_1e-16_ohm_m2": 79.6}, "ground_state": {"method": "r²SCAN", "program": "our DFT code", "energy_above_hull_meV_per_atom": 0, "magnetic_order_without_4f_moments": "none"}, "notes_on_the_results": {"notes": ["The plasma frequency is 3.17 eV in the ab plane and 1.47 along c, with a root mean square of 2.73. On their own k-mesh, these sums have 0.28 states per eV and atom at the Fermi level.", "The resistivity times λ is 27.2 × 10⁻¹⁶ Ω m² in the ab plane and 79.6 along c, with a harmonic mean of 34.8."]}, "run_times": {"this_property": ["Our DFT code, r²SCAN single point with band energies, 2 runs (6 atoms, 405 k-points): 12 s (bands at 64 k-points) and 17 s (bands at 150 k-points) on 4 vCPUs (AMD EPYC).", "Our DFT code, r²SCAN single point with band energies, 8 runs (6 atoms, 405 k-points): from 7 s (bands at 320 k-points) to 15 s (bands at 864 k-points) on 16 vCPUs (AMD EPYC), summing to 78 s.", "BoltzTraP2, band interpolation and Boltzmann transport, 5 runs (6 atoms, 6 bands): from 4 s (64 irreducible k-points) to 32 s (2,112 irreducible k-points) on 4 vCPUs (AMD EPYC), summing to 52 s.", "Together these used 26 vCPU-minutes."]}}